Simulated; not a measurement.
{"formula": "Sr4BiI5", "space_group": "C2/m", "property": "point defect", "of": {"defect": "O on Bi's site"}, "method": {"name": "r²SCAN+rVV10 supercell at one k-point, searched from several starting structures in PBEsol, corrected for its size, and set against HSE06's band edges", "program": "VASP 6.6.1, with our DFT code for the band edges and the permittivity, and pydefect 0.10.1 for the correction"}, "notes": ["Charges from +1 to −1 were calculated, in a supercell of 50 atoms whose images lie 12.5 Å apart. There, at one mean-value k-point, away from Γ, VASP relaxed twelve defect structures with PBEsol, and then, with r²SCAN+rVV10, the best at each charge that the defect held. A relaxation stops, often at its first step in the second functional, once it is predicted to gain under 4 meV more in the first or 8 meV in the second, and that gain is counted. One that runs out of steps may have up to 50 meV left. The size correction (after Kumagai and Oba) uses a static permittivity of 6.2 to 8.0 by axis.", "I₂ and O₂ are taken as no richer than at 1000 K and 1 bar, and all else is at 0 K.", "The remaining notes are on the crystal's structure and ground state.", "Without spin–orbit coupling, the gap in r²SCAN+rVV10 of a compound of Pb, Bi or Po can be far wider than the real one, as it is in PbTe and Bi₂Te₃.", "With spin–orbit coupling a gap in r²SCAN+rVV10 is usually too narrow, so it needn't be nearer the real one than the gap without."], "caution": "Some of these results are doubtful; see the notes after them.", "structure": {"cell": {"a": 20.584, "b": 4.78, "c": 9.294, "beta": 106.03}, "sites": [["Sr", "4i", 0.1651, 0, 0.1063], ["Sr", "4i", 0.4955, 0, 0.7559], ["Bi", "2a", 0, 0, 0], ["I", "2c", 0, 0, 0.5], ["I", "4i", 0.3322, 0, 0.1509], ["I", "4i", 0.3278, 0, 0.6485]], "relaxed_in": "r²SCAN+rVV10", "starting_structure": "a calculated one from the Open Quantum Materials Database"}, "values": {"host_band_gap_eV": 1.99, "stable_charges": [1, 0, -1], "transition_levels": [{"charges": "+1/0", "above_valence_band_eV": 0.77, "below_conduction_band_eV": 1.21}, {"charges": "0/-1", "above_valence_band_eV": 1.89, "below_conduction_band_eV": 0.1}], "formation_energy_with_fermi_level_at_valence_band_top_eV": {"+1": 0.64, "0": 1.41, "-1": 3.3}, "formation_energy_with_fermi_level_in_mid_gap_eV": 1.41, "growth_for_these_energies": {"favours_the_defect": "most", "chemical_potentials_from_elements_at_0_K_eV": {"O": -6.59, "Bi": -3.12}, "in_equilibrium_with": ["the phases into which the crystal would decompose, in its place", "elemental Sr", "solid SrI₂ from the Materials Project", "solid Sr₃BiI₃ from Alexandria", "solid Sr₄OI₆ from the Materials Project"]}, "unpaired_electrons": {"+1": 0, "0": 1, "-1": 0}, "capture_of_a_carrier": {"charge_before": 1, "captures": "electron", "zero_phonon_line_eV": 1.21, "relaxation_energy_eV": 0.94, "mean_phonon_energy_meV": null, "huang_rhys_factor": null, "classical_barrier_to_nonradiative_capture_eV": null, "emission_peak_if_radiative_eV": null, "emission_width_at_300_K_eV": null}}, "ground_state": {"method": "r²SCAN+rVV10", "program": "our DFT code", "energy_above_hull_meV_per_atom": 7, "magnetic_order": "none"}, "repeats": [{"of": "the study of a defect", "report": ["Where the record gives no value, any figure that this repeat has for it isn't a value either.", "With r²SCAN+rVV10, our DFT code recomputed the charge states that are stable or nearly so, on VASP's structures, with its own PAW files and elemental energies. The conditions of growth, the permittivity and HSE06's shift of the band edges weren't recomputed. Our DFT code's orbitals weren't examined, so VASP's runs decide which states count, and which of them move with a band edge. VASP's values are in brackets. Counting from the valence-band top, it has (+1/0) at 0.80 eV (0.77 eV); (0/−1) at 1.91 eV (1.89 eV). The defect's formation energy in mid-gap is 1.56 eV (1.41 eV), and its emission peaks at 0.25 eV (0.27 eV). The band is 0.52 eV wide (0.53 eV) at 300 K, but that keeps the phonons' energy from VASP's forces. The light is that of the transition that was picked from VASP's levels, and its relaxation is 0.93 eV (0.94 eV).", "The repeat doesn't remove any doubt that the notes give."], "run_times": {"this_calculation": ["Our DFT code, r²SCAN+rVV10 single point, 3 runs (50 atoms, 1 k-point): from 90 s (charged cell) to 1.7 min on 4 vCPUs (Intel Xeon), summing to 4.8 min.", "Our DFT code, r²SCAN+rVV10 single point, 2 runs (50 atoms, 1 k-point, spin-polarised): 36 to 50 s each on 16 vCPUs (Intel Xeon).", "pydefect, finite-size charge corrections, 3 runs: 2 s each on 4 vCPUs (Intel Xeon), summing to 6 s.", "Our DFT code, r²SCAN+rVV10 single point with band energies (10 atoms, 48 k-points, bands at 4 k-points): 32 s on 4 vCPUs (Intel Xeon).", "Our DFT code, r²SCAN+rVV10 single point with band energies (10 atoms, 48 k-points, bands at 26 k-points): 10 s on 16 vCPUs (Intel Xeon).", "Together these used 47 vCPU-minutes."]}}], "notes_on_the_results": {"notes": ["Aligned by the mean electrostatic potential, HSE06's valence-band top lies 0.19 eV below r²SCAN+rVV10's, and its conduction-band bottom 0.18 eV above r²SCAN+rVV10's, whose gap is 1.61 eV with the supercell's settings. These values leave out spin–orbit coupling, which narrows the ground state's gap by 0.28 eV. Unless it is said below, a deep level stays put while those edges move, so its depth changes by that edge's shift.", "At a charge of +1, it has 3 Sr at 2.32 Å, where Bi had 6 Sr at 3.28 Å (of which 3 Sr are now 4.42 to 4.58 Å away), and lies 1.3 Å off the site. At a charge of 0, with one unpaired electron and 74% of the atoms' spin on four Sr and one O, it has 4 Sr at 2.41 Å, where Bi had 6 Sr at 3.28 Å (of which 2 Sr are now 4.52 to 4.57 Å away), and lies 1.2 Å off the site, and 2 Sr atoms have moved 1.2 Å towards the defect's site. At a charge of −1, it has 4 Sr at 2.38 Å, where Bi had 6 Sr at 3.28 Å (of which 2 Sr are now 4.55 to 4.59 Å away), and lies 1.4 Å off the site, and 2 Sr atoms have moved 1.3 Å towards the defect's site.", "These energies put the crystal 7 meV per atom above its competing phases of other formulas, which is within the functional's error, so it is taken as level with them, which narrows the chemical potentials' range or fixes them.", "At a charge of +1 the defect can capture an electron from the conduction-band bottom, which frees 1.21 eV. The atoms then rearrange, by 27.2 amu^½ Å in mass-weighted distance, and give 0.94 eV to phonons, so the emission peaks at 0.27 eV. Of that relaxation, 0.15 eV is the correction for the cell's size, mostly for the ions' polarisation beyond it. The motion and its forces are only those within the cell. An atom moves by 1.5 Å or more, so that distance is too long if a like site lies nearer. By the forces that set off that motion, the phonons' mean energy is 13 meV, and so the Huang–Rhys factor is 74. That makes the band 0.26 eV wide at half its height in the cold, and 0.53 eV at 300 K. The two states' parabolas cross 0.02 eV up, which is the classical barrier to capture without light. Any error in HSE06's gap passes into these energies. One pair of parabolas doesn't describe so long a move, so the phonons' energy, the Huang–Rhys factor and the barrier can't be trusted. By these energies so much of what the capture frees goes to phonons that it would hardly give light, so its peak and width are only for information. In our tests in GaN, this method's emission peaks were 0.15 to 0.9 eV too low.", "The level (0/−1) lies inside r²SCAN's own conduction band, and would leave the gap if it moved with that edge to HSE06's. The level (0/−1) lies so near the conduction-band bottom that the charge −1 may not be stable. Only the nearest neighbours are listed, so longer bonds may be left out."], "on_the_method": {"known_error": "Twenty donors' levels were 0.15 eV from measured ones on average, but the seven deeper than 0.1 eV were 0.4 off and the worst 1.4; formation energies were 0.5 eV off for Schottky and Frenkel pairs, nearly all in halides, and a like calculation of neutral oxygen vacancies was 0.8 eV off."}}, "run_times": {"this_property": ["Our DFT code, r²SCAN single point, 2 runs (10 atoms): 7 s (24 k-points) and 32 s (96 k-points) on 4 vCPUs.", "Our DFT code, r²SCAN single point with band energies (10 atoms, 24 k-points, bands at 74 k-points): 14 s on 16 vCPUs (Intel Xeon).", "Our DFT code, r²SCAN single point with band energies, 2 runs (10 atoms): 13 s (48 k-points, bands at 4 k-points) and 30 s (24 k-points, bands at 37 k-points) on 4 vCPUs (Intel Xeon).", "Our DFT code, HSE06 single point with band energies (10 atoms, 30 k-points, bands at 2 k-points): 2.5 min on 16 vCPUs (Intel Xeon).", "Our DFT code, r²SCAN DFPT Γ-point phonons, permittivity and Born charges with their ground state (10 atoms, 36 k-points, further k-points of its own for the field's response): 2.2 min on 16 vCPUs (Intel Xeon).", "pydefect, finite-size charge corrections, 11 runs: 2 s each on 4 vCPUs, summing to 22 s.", "Its runs, timed or not, include those on the perfect crystal, and any on an element, but not those behind its hull of competing phases."]}}